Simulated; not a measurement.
{"formula": "KTlHfF6", "space_group": "P-31c", "property": "spin–orbit splittings at the band edges", "method": {"name": "r²SCAN with spin–orbit coupling", "program": "dft", "known_error": "In our tests on 11 semiconductors with no atom heavier than tellurium, r²SCAN's split-off energies were typically 5% under the measured ones (in Carrier and Wei, arXiv:cond-mat/0403409), while its gaps are usually too narrow, and its spin splittings have had only one test against measurement (Sakano et al., arXiv:1205.3005)."}, "notes": ["The bands, and so the gap, were made self-consistent with spin–orbit coupling, with no atom moved.", "The crystal has an inversion, which with time reversal keeps every level twofold, so no band's spins are split.", "The remaining notes are on the crystal's structure and ground state.", "The gap of a halide in r²SCAN is typically 25 to 35% too narrow, by our tests.", "With spin–orbit coupling a gap in r²SCAN is usually too narrow, so it needn't be nearer the real one than the gap without."], "values": {"r²SCAN_gap_without_the_coupling_eV": 5.24, "r²SCAN_gap_with_the_coupling_eV": 5.02, "valence_top_at": "Γ", "conduction_bottom_at": "Γ", "valence_spin_splitting_meV": 0, "valence_spin_splitting_coefficient_α_eV_Å": 0, "conduction_spin_splitting_meV": 0, "conduction_spin_splitting_coefficient_α_eV_Å": 0}, "structure": {"cell": {"a": 6.483, "c": 9.742}, "sites": [["K", "2c", "1/3", "2/3", 0.25], ["Tl", "2b", 0, 0, 0], ["Hf", "2d", "2/3", "1/3", 0.25], ["F", "12i", 0.0735, 0.4114, 0.6359]], "relaxed_in": "r²SCAN", "starting_structure": "a calculated one from the Alexandria database"}, "ground_state": {"method": "r²SCAN", "program": "dft", "energy_above_hull_meV_per_atom": 44, "magnetic_order": "none"}, "notes_on_the_results": {"notes": ["Without the coupling, neither edge is a threefold level that lies clear of the other bands, so no split-off energy is given."]}, "run_times": {"this_property": ["r²SCAN+SOC single point with band energies (18 atoms, 24 k-points, with a search for the band edges over many further k-points): 24 s on 16 vCPUs (Intel Xeon)."]}}